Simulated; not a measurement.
{"subject": "A step of wet etching: the Si–C bond of Si(OH)₃–CH₃, attacked in water by H₃O⁺ (hydrolysis), with no further water molecules", "context": "The cluster is a free molecule that stands for one site of a low-k organosilicate, with no lattice to hold it. The etchant is met in acid baths. Clusters and etchants are crossed systematically, so this needn't be a workable etch, and one step's rate isn't a film's etch rate.", "cluster_smiles": "O[Si:1](O)(O)[CH3:2]", "etchant_smiles": "[OH3+:3]", "numbered_atoms": "1 is the centre, 2 leaves it, and 3 or an atom like it attacks. Protons on N, O, S and halogens are free to move, so the names are of the starting forms.", "total_charge": 1, "method": {"search": "A learned potential (OrbMol-v2), with a correction for the solvent that we fitted to DFT, searched at random for the complexes, intermediates and saddles, with protons passing directly or by way of the other molecules. It kept only paths on which the named etchant breaks the named bond, though a water may bind the centre too, and which leave the cluster's other bonds whole. So an attack by another of the molecules, on another bond or on a capping group may be faster. Most of that search ran on a quicker network that we taught to copy the potential, which then refined the lowest. All structures are closed shells, so no path by way of radicals, or of the solid's own electrons and holes, was searched.", "structures_and_vibrations": "B3LYP-D4 in PySCF, in a C-PCM continuum of water with SMD's radii (but at least 2 Å for metals), then converged the lowest candidates, followed each saddle downhill to both its ends by relaxations in short steps, and gave the vibrations, by differences of its forces. Its basis is def2-SVP on H to F, and def2-TZVP on heavier atoms without the main groups' f functions, with diffuse functions on N, chalcogens and halogens. Every structure, vibration and energy here is from DFT or beyond. ", "energies": "Final energies are single points by PySCF, in the def2-TZVPD basis with density fitting, in SMD's continuum of water at 25 °C, with SMD18's radii for Br and I and at least 2 Å for each metal. Elements past Kr have def2's scalar-relativistic core potentials, and there is no other relativity, no spin–orbit coupling and no counterpoise correction. The second continuum is C-PCM, with 1.2 times the van der Waals radii (1.32 Å for H, and at least 2.4 Å for metals) and no surface tensions. The values in a vacuum are on the same structures. There most ions with two or more negative charges don't bind their last electrons, which only the basis holds in. CCSD(T) is a composite estimate of its basis limit in a vacuum, with ωB97M-V's solvation energy added: Hartree–Fock in quadruple zeta, MP2's correlation extrapolated from triple and quadruple zeta (both by PySCF), and Psi4's DLPNO-CCSD(T) less its local MP2 in triple zeta, with its normal cut-offs, but for a tight one on pairs and looser ones on triples. The bases are jun-cc-pV(n+d)Z for H, B to F and Al to Cl, cc-pwCVnZ for the d block, and aug-cc-pwCVnZ less its highest diffuse shell for the heavier p block, with core potentials from Cu on. The d block's outer cores and the heavier p block's d shells are correlated, and other cores are frozen. On 14 small reactions of ours, the local approximation was 0.014 eV (0.6% of their mean size) from canonical CCSD(T) on average, and at most 0.04 eV (3%), and bound every complex a little too weakly.", "charges_and_bond_orders": "Charges, Wiberg's bond orders (both in intrinsic atomic orbitals) and frontier levels are ωB97M-V's in SMD. Atoms are numbered by their lines in that point's own structure, and angles are in degrees.", "free_energies": "A free energy adds to each method's energy the zero-point and thermal terms of a rigid rotor and harmonic oscillator, with Grimme's free-rotor entropy for soft modes, at 1 mol/L. Each state is the lowest arrangement that was found for it, with no symmetry number or entropy of conformers, so values are for one bond. Changes of conformer and of hydrogen bonds, the moves of protons away from an intermediate's centre or within the reactants' and products' complexes, and a metal's uptake of water are all taken to be fast.", "barriers_and_rates": "The barrier is the largest rise in free energy along the path, from the separate reactants, their complex, or any intermediate that is reached before that rise's top. B3LYP-D4, with estimated thermal terms, judges which minima off the path are so reached. But where such a minimum seemed deep enough to raise the barrier, and its way in lay within about 30 kJ/mol of that top, ωB97M-V at 25 °C settles it for all methods. Every method's barrier is along the path that is lowest by ωB97M-V, which needn't be its own lowest. Rates are Eyring's, with no tunnelling or recrossing. The continuum is that of pure water at 25 °C at every temperature, which is a rough stand-in for a hot or concentrated bath, and its own entropy is counted in the energy. Bringing molecules together costs a gas's entropy here, so a barrier from the separate reactants probably grows too fast with temperature, by roughly 15 kJ/mol in 100 K, and these rates give no reliable activation energy."}, "known_errors": "These calculations missed their check against measurements, in every method. On 31 measured rates of molecules in water, ωB97M-V's barriers are 13 kJ/mol (17%) off on average, which is over a hundredfold in rate. It orders 49 of 53 clearly different pairs of molecules' rates rightly, but its differences are about as far off as the measured ones are large. Against 19 etch rates of Si, Ge and their compounds, each taken as one site's barrier, it's 27 kJ/mol (30%) off, and orders only 16 of 21 clear pairs rightly, so it doesn't predict selectivities. Its 22 activation energies are 30 kJ/mol (51%) too low on average. No molecule tested an oxidation, fluoride's attack on Si, or any bond of Si or Ge but Si–O, and nothing tested HfO₂, ZrO₂, a low-k film or any III–V compound but AlN. The continuum alone hydrates a small ion too weakly, so with few waters the separate reactants lie too high, by tens of kJ/mol where there are none, and the levels above them are too low. The barrier can still be much higher, with so little water to carry a proton or hydrate the group that leaves. Water's own path also runs in such a bath, so a barrier above water's doesn't mean that this etchant slows the step. In our own tests, three new searches in place of the one, with an earlier and less thorough way of following them up, moved 102 barriers by 4 kJ/mol (6%) on average, 13 of them by over 10, and by at most 26. Converging and vibrating the structures again in a triple-zeta basis on every atom moved 21 smaller cases' barriers by 1.2 kJ/mol (1.4%) on average, and by at most 4. The forces leave out the grid's response. Adding it, on a finer grid, moved 34 structures' free energies by 0.3 kJ/mol on average (0.4% of a typical barrier), and by at most 3.", "separate_reactants": {"about": "The zero of every level is the cluster alone at 1 mol/L, and the etchant together with its waters at 1 mol/L, each in the continuum.", "cluster": {"centre": "Si2", "centre's_charge": 1.86, "centre's_neighbours": [{"atoms": "Si2–C1", "group": "CH₃, which leaves", "length_ang": 1.842, "bond_order": 0.79, "charge": -0.95}, {"atoms": "Si2–O3", "group": "OH", "length_ang": 1.65, "bond_order": 0.74, "charge": -0.92, "hydrogen_bonds_accepted": 0, "angle_from_the_leaving_atom": 114}, {"atoms": "Si2–O4", "group": "OH", "length_ang": 1.65, "bond_order": 0.74, "charge": -0.92, "hydrogen_bonds_accepted": 0, "angle_from_the_leaving_atom": 114}, {"atoms": "Si2–O5", "group": "OH", "length_ang": 1.651, "bond_order": 0.75, "charge": -0.92, "hydrogen_bonds_accepted": 0, "angle_from_the_leaving_atom": 106}], "highest_filled_eV": -11.13, "lowest_empty_eV": 0.699}, "etchant_with_its_waters": {"molecules": "H₃O⁺", "highest_filled_eV": -15.674}}, "mechanism": "direct: no adduct of the new group was found to lie on the path", "lowest_path_found": [{"point": "the reactants' complex", "molecules": "SiCH₆O₃ + H₃O⁺", "free_energy_at_25_C_kJ_per_mol": {"ωB97M-V": -5.7, "PBE0-D3(BJ)": -13.2, "r²SCAN-D4": -11.9, "LC-ωPBE-D3(BJ)": -8.8, "CCSD(T)": -2.1, "ωB97M-V in C-PCM": -18.9}, "energy_without_thermal_terms_by_ωB97M-V_kJ_per_mol": -40.3, "centre": "Si2", "centre's_charge": 1.87, "centre's_neighbours": [{"atoms": "Si2–C5", "group": "CH₃, which leaves", "length_ang": 1.835, "bond_order": 0.81, "charge": -0.95}, {"atoms": "Si2–O1", "group": "OH", "length_ang": 1.68, "bond_order": 0.65, "charge": -0.82, "hydrogen_bonds_accepted": 1, "angle_from_the_leaving_atom": 112}, {"atoms": "Si2–O3", "group": "OH", "length_ang": 1.64, "bond_order": 0.76, "charge": -0.91, "hydrogen_bonds_accepted": 0, "angle_from_the_leaving_atom": 116}, {"atoms": "Si2–O4", "group": "OH", "length_ang": 1.64, "bond_order": 0.78, "charge": -0.91, "hydrogen_bonds_accepted": 0, "angle_from_the_leaving_atom": 108}], "imaginary_modes_counted_as_real_per_cm": ["145i"]}, {"point": "saddle 1", "what": "Between the two ends of its descents, H13 moves from O6 to C5.", "unstable_mode_per_cm": "688i", "that_mode_mostly_changes": ["O6–H13", "C5–H13"], "free_energy_at_25_C_kJ_per_mol": {"ωB97M-V": 123.2, "PBE0-D3(BJ)": 111.5, "r²SCAN-D4": 105.5, "LC-ωPBE-D3(BJ)": 118.4, "CCSD(T)": 132.0, "ωB97M-V in C-PCM": 108.6}, "energy_without_thermal_terms_by_ωB97M-V_kJ_per_mol": 98.9, "centre": "Si2", "centre's_charge": 1.94, "centre's_neighbours": [{"atoms": "Si2–C5", "group": "CH₄, which leaves", "length_ang": 1.962, "bond_order": 0.49, "charge": -0.94}, {"atoms": "Si2–O1", "group": "OH", "length_ang": 1.616, "bond_order": 0.8, "charge": -0.89, "hydrogen_bonds_accepted": 0, "angle_from_the_leaving_atom": 104}, {"atoms": "Si2–O3", "group": "OH", "length_ang": 1.619, "bond_order": 0.79, "charge": -0.9, "hydrogen_bonds_accepted": 0, "angle_from_the_leaving_atom": 110}, {"atoms": "Si2–O4", "group": "OH", "length_ang": 1.617, "bond_order": 0.8, "charge": -0.89, "hydrogen_bonds_accepted": 0, "angle_from_the_leaving_atom": 110}], "other_changing_bonds": [{"atoms": "C5–H13", "length_ang": 1.271, "bond_order": 0.51}, {"atoms": "O6–H13", "length_ang": 1.444, "bond_order": 0.23}]}, {"point": "intermediate 1", "what": "an intermediate with the bond whole", "molecules": "SiCH₇O₃⁺ + H₂O", "free_energy_at_25_C_kJ_per_mol": {"ωB97M-V": 100.7, "PBE0-D3(BJ)": 95.5, "r²SCAN-D4": 88.8, "LC-ωPBE-D3(BJ)": 104.1, "CCSD(T)": 107.2, "ωB97M-V in C-PCM": 75.5}, "energy_without_thermal_terms_by_ωB97M-V_kJ_per_mol": 74.8, "centre": "Si2", "centre's_charge": 2.01, "centre's_neighbours": [{"atoms": "Si2–C5", "group": "CH₄, which leaves", "length_ang": 2.486, "bond_order": 0.14, "charge": -0.65}, {"atoms": "Si2–O1", "group": "OH", "length_ang": 1.589, "bond_order": 0.87, "charge": -0.86, "hydrogen_bonds_accepted": 0, "angle_from_the_leaving_atom": 96}, {"atoms": "Si2–O3", "group": "OH", "length_ang": 1.565, "bond_order": 0.96, "charge": -0.9, "hydrogen_bonds_accepted": 0, "angle_from_the_leaving_atom": 94}, {"atoms": "Si2–O4", "group": "OH", "length_ang": 1.591, "bond_order": 0.87, "charge": -0.86, "hydrogen_bonds_accepted": 0, "angle_from_the_leaving_atom": 108}], "imaginary_modes_counted_as_real_per_cm": ["62i"]}, {"point": "saddle 2", "what": "Between the two ends of its descents, Si2–O6 forms and Si2–C5 breaks.", "unstable_mode_per_cm": "115i", "that_mode_mostly_changes": ["Si2–O6"], "free_energy_at_25_C_kJ_per_mol": {"ωB97M-V": 114.6, "PBE0-D3(BJ)": 113.8, "r²SCAN-D4": 106.5, "LC-ωPBE-D3(BJ)": 120.4, "CCSD(T)": 121.8, "ωB97M-V in C-PCM": 88.2}, "energy_without_thermal_terms_by_ωB97M-V_kJ_per_mol": 86.8, "centre": "Si2", "centre's_charge": 1.99, "centre's_neighbours": [{"atoms": "Si2–C5", "group": "CH₄, which leaves", "length_ang": 2.404, "bond_order": 0.17, "charge": -0.67}, {"atoms": "Si2–O1", "group": "OH", "length_ang": 1.588, "bond_order": 0.88, "charge": -0.86, "hydrogen_bonds_accepted": 0, "angle_from_the_leaving_atom": 94}, {"atoms": "Si2–O3", "group": "OH", "length_ang": 1.593, "bond_order": 0.86, "charge": -0.86, "hydrogen_bonds_accepted": 0, "angle_from_the_leaving_atom": 108}, {"atoms": "Si2–O4", "group": "OH", "length_ang": 1.593, "bond_order": 0.87, "charge": -0.89, "hydrogen_bonds_accepted": 0, "angle_from_the_leaving_atom": 93}, {"atoms": "Si2–O6", "group": "OH₂", "length_ang": 2.913, "bond_order": 0.05, "charge": -0.76, "hydrogen_bonds_accepted": 1, "angle_from_the_leaving_atom": 155}]}, {"point": "the products' complex", "molecules": "SiH₅O₄⁺ + CH₄", "free_energy_at_25_C_kJ_per_mol": {"ωB97M-V": -39.0, "PBE0-D3(BJ)": -36.1, "r²SCAN-D4": -42.9, "LC-ωPBE-D3(BJ)": -36.9, "CCSD(T)": -38.4, "ωB97M-V in C-PCM": -54.3}, "energy_without_thermal_terms_by_ωB97M-V_kJ_per_mol": -70.3, "centre": "Si2", "centre's_charge": 2.01, "centre's_neighbours": [{"atoms": "Si2–C5", "group": "CH₄, which leaves", "length_ang": 3.864, "bond_order": 0, "charge": -0.68}, {"atoms": "Si2–O1", "group": "OH", "length_ang": 1.603, "bond_order": 0.82, "charge": -0.89, "hydrogen_bonds_accepted": 0}, {"atoms": "Si2–O3", "group": "OH", "length_ang": 1.604, "bond_order": 0.82, "charge": -0.89, "hydrogen_bonds_accepted": 0}, {"atoms": "Si2–O4", "group": "OH", "length_ang": 1.604, "bond_order": 0.82, "charge": -0.89, "hydrogen_bonds_accepted": 0}, {"atoms": "Si2–O6", "group": "OH₂", "length_ang": 1.756, "bond_order": 0.49, "charge": -0.66, "hydrogen_bonds_accepted": 0}]}], "barrier": {"at_25_C_kJ_per_mol": {"ωB97M-V": 128.9, "PBE0-D3(BJ)": 127.0, "r²SCAN-D4": 118.5, "LC-ωPBE-D3(BJ)": 129.2, "CCSD(T)": 134.1, "ωB97M-V in C-PCM": 127.5}, "range_over_the_methods_kJ_per_mol": 15.6, "that_range_as_percent_of_ωB97M-V's_barrier": 12, "by_ωB97M-V_it_runs": "from the reactants' complex to saddle 1", "its_parts_by_ωB97M-V_kJ_per_mol": {"energy_in_a_vacuum": 158.3, "the_continuum": -19.1, "zero_point_energy": -12.5, "thermal_enthalpy": -0.7, "minus_T_times_entropy": 3.0}, "the_same_rise_by_the_structures'_B3LYP-D4_kJ_per_mol": 135.9}, "rates": [{"celsius": 25, "barrier_by_ωB97M-V_kJ_per_mol": 128.9, "log10_of_the_rate_per_second_with_1_mol_per_L_of_etchant": {"ωB97M-V": -9.8, "PBE0-D3(BJ)": -9.5, "r²SCAN-D4": -8.0, "LC-ωPBE-D3(BJ)": -9.8, "CCSD(T)": -10.7, "ωB97M-V in C-PCM": -9.5}, "log10_of_the_dilute_rate_constant_from_the_separate_reactants_by_ωB97M-V_L_per_mol_s": -8.8}, {"celsius": 80, "barrier_by_ωB97M-V_kJ_per_mol": 129.8, "log10_of_the_rate_per_second_with_1_mol_per_L_of_etchant": {"ωB97M-V": -6.3, "PBE0-D3(BJ)": -5.8, "r²SCAN-D4": -4.6, "LC-ωPBE-D3(BJ)": -6.2, "CCSD(T)": -7.6, "ωB97M-V in C-PCM": -6.0}}, {"celsius": 160, "barrier_by_ωB97M-V_kJ_per_mol": 139.1, "log10_of_the_rate_per_second_with_1_mol_per_L_of_etchant": {"ωB97M-V": -3.8, "PBE0-D3(BJ)": -2.4, "r²SCAN-D4": -1.7, "LC-ωPBE-D3(BJ)": -3.2, "CCSD(T)": -4.9, "ωB97M-V in C-PCM": -2.5}}], "net_reaction": {"about": "That bond's reaction with the neutral reagent, between separate molecules in the continuum with no explicit water, each at 1 mol/L but for water, which is pure. Against eight measured equilibria, ωB97M-V's net reactions are 28 kJ/mol (109%) too favourable for the four in which HF replaces a borate's OH, and 6 (47%) off on average for the rest.", "smiles": "C[Si](O)(O)O + O >> C + O[Si](O)(O)O", "free_energy_at_25_C_kJ_per_mol": {"ωB97M-V": -99.2, "PBE0-D3(BJ)": -93.7, "r²SCAN-D4": -103.7, "LC-ωPBE-D3(BJ)": -94.5, "CCSD(T)": -100.1, "ωB97M-V in C-PCM": -107.6}, "energy_without_thermal_terms_by_ωB97M-V_kJ_per_mol": -90.0}, "other_saddles_or_held_points": {"about": "These are the structures' own B3LYP-D4 energies, with no thermal terms, above the reactants' complex. None is on the paths above.", "list": [{"between": ["intermediate 1", "an intermediate with the bond broken and nothing in its place"], "is_a_saddle": false, "energy_kJ_per_mol": 128.6, "changing_bonds_ang": ["Si–C 3.47"]}]}, "starts_in_the_search": 10930, "doubts": ["Some of these results are doubtful; see the notes after them."], "series": ["Si–CH₃, with OH or F on the centre, in which what changes is the number of F groups on the centre", "Si–CH₃, with OH or OSiH₃ on the centre, in which what changes is the number of OSiH₃ groups on the centre", "Si–CH₃, with OH or CH₃ on the centre, in which what changes is the number of CH₃ groups on the centre", "Si(OH)₃ bound to an organic group, in which what changes is the group that leaves", "Si(OH)₃ bound to a bridging C, in which what changes is the group that leaves", "Si(OH)₃–CH₃ with each etchant"], "structures_ang": {"the separate cluster": ["C -1.303 -0.130 0.599", "Si 0.368 -0.042 -0.171", "O 1.531 -0.867 0.659", "O 0.465 -0.794 -1.636", "O 0.737 1.563 -0.290", "H -1.301 0.343 1.595", "H -1.620 -1.178 0.714", "H -2.048 0.391 -0.025", "H 1.711 -0.606 1.575", "H -0.128 -0.497 -2.342", "H 1.587 1.818 -0.679"], "the reactants' complex": ["O 0.895 -0.265 -0.531", "Si -0.077 0.572 0.554", "O -1.512 0.401 -0.224", "O 0.414 2.132 0.654", "C 0.001 -0.145 2.242", "O 0.268 -1.369 -2.646", "H 1.851 -0.333 -0.373", "H -2.310 0.791 0.163", "H 0.421 2.688 -0.142", "H -0.677 0.397 2.921", "H 1.023 -0.071 2.647", "H -0.294 -1.205 2.226", "H -0.456 -2.006 -2.485", "H -0.066 -0.707 -3.283", "H 0.521 -0.879 -1.723"], "saddle 1": ["O -0.194 2.499 -0.504", "Si 0.156 0.921 -0.537", "O -0.491 0.246 -1.859", "O 1.764 0.858 -0.376", "C -0.723 0.214 1.069", "O 0.584 -1.919 0.011", "H -1.098 2.813 -0.663", "H -0.387 -0.699 -2.054", "H 2.243 0.019 -0.460", "H -0.922 -0.684 1.697", "H -0.255 0.902 1.788", "H -1.744 0.506 0.776", "H -0.108 -0.783 0.576", "H 1.231 -2.252 0.657", "H -0.056 -2.641 -0.121"], "intermediate 1": ["O 1.059 -1.600 0.927", "Si 1.141 -0.075 0.490", "O 0.935 0.475 -0.960", "O 2.173 0.669 1.446", "C -1.155 0.542 1.220", "O -0.622 -0.317 -2.772", "H 0.526 -2.264 0.457", "H -0.612 -1.282 -2.884", "H 2.433 1.598 1.315", "H -1.713 0.247 2.120", "H -1.534 1.458 0.755", "H -1.211 -0.290 0.504", "H 0.284 0.123 -1.691", "H -0.155 0.809 1.650", "H -1.547 -0.093 -2.575"], "saddle 2": ["O -1.601 -0.099 0.669", "Si -0.170 -0.260 0.000", "O 0.093 -1.816 -0.218", "O 1.025 0.778 0.177", "C -0.846 0.686 -2.103", "O 1.289 -0.344 2.521", "H -1.984 0.761 0.911", "H 0.939 -2.167 -0.543", "H 1.464 0.631 1.061", "H -0.308 1.077 -2.979", "H -0.266 -0.259 -1.930", "H -1.878 0.394 -2.322", "H 1.075 0.114 3.350", "H 1.986 -0.978 2.749", "H -0.818 1.482 -1.344"], "the products' complex": ["O -0.096 -1.070 -2.805", "Si -0.265 -0.431 -1.345", "O 0.146 1.112 -1.495", "O -1.554 -0.789 -0.459", "C 0.142 1.158 2.154", "O 0.925 -1.281 -0.372", "H -0.307 -2.000 -2.986", "H 0.094 1.729 -0.747", "H -2.374 -0.271 -0.488", "H -0.733 1.556 1.619", "H 0.013 0.076 2.309", "H 0.237 1.660 3.127", "H 1.049 1.338 1.558", "H 1.839 -1.458 -0.678", "H 0.884 -1.331 0.607"]}, "notes_on_the_results": {"doubts": ["For the reactants' complex: a further imaginary mode of 145i cm⁻¹ remained, though it was pushed along that mode and relaxed again."]}, "run_times": ["search by a learned potential (OrbMol-v2) plus a model of solvation, 2 runs (11 to 15 atoms): 84 to 716 s each on 16 vCPUs (AMD EPYC).", "convergence of saddles, with the descents to their ends, by B3LYP-D4 in C-PCM water, in PySCF, 5 runs (15 atoms): 162 to 488 s each on 4 vCPUs (Intel Xeon).", "relaxation of the lowest candidates by B3LYP-D4 in C-PCM water, in PySCF, 9 runs (3 to 15 atoms): 15 to 296 s each on 4 vCPUs (AMD EPYC).", "vibrations by B3LYP-D4 in C-PCM water, in PySCF, 10 runs (3 to 15 atoms): 7 to 434 s each on 4 vCPUs (AMD EPYC, Intel Xeon).", "def2-TZVPD single points in PySCF, in four functionals in SMD water, and in ωB97M-V also in C-PCM and a vacuum, 14 runs (3 to 15 atoms): 18 to 242 s each on 4 vCPUs (AMD EPYC, Intel Xeon).", "search by a learned potential (OrbMol-v2) plus a model of solvation, 4 runs (3 to 9 atoms): 10 to 208 s each on 4 vCPUs (AMD EPYC)."]}